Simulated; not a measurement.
{"formula": "TiSbS2", "space_group": "C2/c", "property": "Mössbauer parameters", "of": {"nucleus": "121Sb"}, "method": {"name": "r²SCAN", "program": "dft", "known_error": "In our tests its isomer shifts missed 16 measured ones by 0.5 mm/s on average, and its quadrupole couplings missed 83 measured ones of various elements, three of them Sb's, by 10% in the median."}, "notes": ["The parameters are for atoms at rest. Velocities are for the γ ray of 37.13 keV. The coupling is eQVzz, for the ground level's tabulated quadrupole moment Q of −543 mb (Stone, IAEA, INDC(NDS)-0833, 2021).", "The isomer shift is against InSb, from the density at the nucleus by a straight line that is fitted to the measured shifts of 16 sites. In our tests that line put InSb itself at +0.47 mm/s, and not at zero. How well it ranks similar crystals hasn't been tested.", "Spin–orbit coupling is left out, which can move the gradients at and beside Sb. In our tests it moved some heavy elements' by next to nothing, and Bi's in Bi₂Se₃ by over half."], "structure": {"cell": {"a": 16.838, "b": 3.375, "c": 5.965, "beta": 96.16}, "sites": [["Ti", "4c", 0.25, 0.25, 0], ["Sb", "4e", 0, 0.1409, 0.25], ["S", "8f", 0.1644, 0.2445, 0.305]], "relaxed_in": "r²SCAN", "starting_structure": "a calculated one from the Alexandria database"}, "values": {"sites": {"Sb": {"isomer_shift_mm_per_s": -4.84, "quadrupole_coupling_mm_per_s": -12.64, "Vzz_1e21_V_per_m2": 28.8, "asymmetry": 0.1, "Vzz_axis": "towards a neighbouring S"}}}, "ground_state": {"method": "r²SCAN", "program": "dft", "energy_above_hull_meV_per_atom": 89, "magnetic_order": "none"}, "notes_on_the_results": {"notes": ["By Löwdin's projections, Sb's valence shell holds 1.87 s and 2.88 p electrons, of which the p orbital along the axis of Vzz holds 0.76 electrons, and the two across it 1.06 each on average. These counts move charge from anions to cations, so they compare only between sites with like neighbours, and to about 0.03 electron. In our tests such counts followed large changes of a gradient, but not always those of about 10%. In a few test crystals an s electron was worth about −19 mm/s of shift, and a p electron +1."]}, "run_times": {"this_property": ["r²SCAN single point with electric field gradients, 2 runs (8 atoms): 13 s (1,200 k-points) and 19 s (2,304 k-points) on 16 vCPUs (AMD EPYC).", "r²SCAN single point (8 atoms, 540 k-points): 8 s on 16 vCPUs (AMD EPYC).", "Together these used 11 vCPU-minutes."]}}